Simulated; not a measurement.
{"formula": "PtAuZn2", "space_group": "Pmmm", "property": "optical response and colour of a metal", "method": {"name": "r²SCAN", "program": "dft", "known_error": "In our tests on 21 metals, its reflectance near 633 nm missed the measured one by 4 percentage points in the median, but by 19 to 28 in copper, TiN and AuAl₂, and in an earlier test by 38 in VN."}, "notes": ["The spectrum is that of independent particles, without local fields or spin–orbit coupling. The free electrons' damping isn't calculated, but taken as 0.1 eV. The transitions between bands are smeared by 0.1 eV, and their lifetimes, which would smooth peaks and dips, are left out.", "A reflectance is a flat surface's at normal incidence, and the colour is that of its mirror reflection in daylight. They and ε are means over polarisations. The film is free-standing and has that mean ε, and the sunlight is AM1.5G. The sphere is far smaller than the wavelength, and a value for a range is a mean over photon energy.", "r²SCAN puts the filled d bands of Au too high, so any transitions from them begin too low, in a true metal by some tenths of an eV.", "The lowest plasmon is taken as the first energy at which ε₁ rises through zero with an ε₂ under 2, or under 5 if that zero is sharp. The strongest peak of energy loss can lie far higher. Over 8 eV ε₁ often grazes zero, so the plasmon can be many eV wide, and another zero could have counted. Its energy hasn't been tested against measurement."], "values": {"unscreened_plasma_energy_of_free_electrons_eV": 7.68, "least_unscreened_plasma_energy_over_polarisations_eV": 6.53, "polarisation_of_plasmon_and_onset": "along b", "lowest_plasmon_eV": 15.22, "interband_onset_eV": null, "reflectance_percent": {"450 nm": 46, "550 nm": 57, "633 nm": 64, "650 nm": 66}, "permittivity_at_633_nm": {"ε1": -8.5, "ε2": 8.6}, "interband_ε2": {"0.5 eV": 57, "0.75 eV": 27, "1 eV": 18, "1.25 eV": 14, "1.5 eV": 9.1, "2 eV": 8.0, "3 eV": 9.6, "5 eV": 7.2}, "plasmonic_quality_−ε1/ε2_at_633_nm": 0.99, "colour_CIELAB": {"L*": 80, "a*": 2, "b*": 10, "C*": 11}, "sunlight_absorbed_by_an_opaque_piece_percent": 28, "daylight_through_a_10_nm_film_percent": 40, "width_of_hyperbolic_range_eV": 0.0, "absorption_of_a_small_sphere_in_water_um2_per_um3": {"400 to 700 nm": 23, "700 to 1350 nm": 3.7}, "mean_interband_ε2_from_800_to_2500_nm": 22}, "structure": {"cell": {"a": 2.884, "b": 3.651, "c": 5.646}, "sites": [["Pt", "1a", 0, 0, 0], ["Au", "1c", 0, 0, 0.5], ["Zn", "2t", 0.5, 0.5, 0.2371]], "relaxed_in": "r²SCAN", "starting_structure": "a calculated one from the Alexandria database"}, "ground_state": {"method": "r²SCAN", "program": "dft", "energy_above_hull_meV_per_atom": 19, "magnetic_order": "none"}, "notes_on_the_results": {"notes": ["The free electrons' plasma energy is 7.68 eV (7.1 along a, 9.2 along b and 6.5 along c). The plasmon is given for light polarised along b, where the crystal conducts best. That polarisation's ε₁ first rises through zero at 7.87 eV, but with an ε₂ of 3.8 that is too damped to count as a plasmon. With such a loss a zero counts only if its width is under a fifth of its energy, and this one's width is more than that energy. The lowest zero that is sharp, or has little loss, is the plasmon at 15.22 eV.", "Up to 8 eV, the mean ε₂ of the transitions between bands has a local peak of 10 at 3.6 eV. For light polarised along b, the ε₂ of the transitions between bands is already over 1 at 0.3 eV, the lowest energy that is looked at, so no onset is given. A clear window, in which it stays under 1 just above the plasmon, is looked for only where the plasmon lies under 5 eV.", "At 633 nm, by axis, ε is −2.7 + 9.5i along a, −16 + 5.9i along b and −6.3 + 10i along c. Depending on the polarisation, it reflects 48% along a, 86% along b and 59% along c, a contrast of 37 points by the unrounded values.", "The absorption of a small sphere of it in water has no strong, clear peak between 0.5 and 5 eV, but rises to 65 μm² per μm³ by 5 eV. The sphere's plasmon needs ε₁ near −3.5 and a small ε₂.", "From 2.58 eV to 3.86 eV, ε₁ is negative for one polarisation and positive for another, and that is the widest of several such stretches. But to count as hyperbolic it has to be larger in size than ε₂ in both, and no such range is 0.05 eV wide. Within that stretch it comes nearest at 3.40 eV, where ε is −0.08 + 11i along a, −4.0 + 7.8i along b and 3.3 + 11i along c."]}, "run_times": {"this_property": ["r²SCAN single point with independent-particle optics (4 atoms, 990 k-points, 495-point k-mesh for the optics, 56 bands, k·p interpolation between the k-points): 41 s on 4 vCPUs (AMD EPYC)."]}}